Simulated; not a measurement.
{"formula": "Ba2CuSi2O7", "space_group": "C2/c", "property": "magnetic ground state among collinear orders", "method": {"name": "r²SCAN+U (U = 3 eV on Cu)", "program": "dft", "known_error": "It can choose the wrong order, or give one to a crystal that really has none, and on three antiferromagnets of divalent Cu in our tests, r²SCAN with a U made the strongest coupling 1.3 to 1.9 times the measured one. Its competing phases and elements may have used one too. Put on one zero, their energies agreed within 0.13 meV per atom in nine of ten, but about one magnetic run in fifty ended in another state."}, "notes": ["The moments are spins alone, and a site's is that within a sphere whose radius is about 0.4 of its atom's shortest bond.", "A label such as O2 counts that element's sites, in the structure's order.", "A real form can lie above another if it is made at high pressure or temperature. DFT can also misrank two forms, as r²SCAN puts rutile above anatase, and hcp Co above bcc.", "In our tests on ten oxides and oxychlorides of divalent Cu, the gap in r²SCAN with a U missed measured ones by 0.4 eV on average, and was from 1.0 too narrow to 0.4 too wide."], "caution": "Some of these results are doubtful; see the notes after them.", "values": {"magnetic_order": "antiferromagnetic", "kind_of_order_is_decided_in_this_method": true, "net_moment_μB_per_formula_unit": 0.0, "site_moments_μB": {"Cu": [0.73, -0.73], "O2": [0.05, -0.05], "O4": [0.05, -0.05]}, "list_of_orders": [{"order": "the ground state's order (spins opposed in all of the Cu–Cu pairs at 4.94 Å and all at 6.60 Å)", "energy_meV_per_magnetic_atom": -3.8}, {"order": "spins opposed in all of the Cu–Cu pairs at 4.94 Å and half at 6.60 Å", "energy_meV_per_magnetic_atom": -3.8}, {"order": "spins opposed in all of the Cu–Cu pairs at 4.94 Å and none at 6.60 Å", "energy_meV_per_magnetic_atom": -3.7}, {"order": "spins opposed in half of the Cu–Cu pairs at 4.94 Å and all at 6.60 Å", "energy_meV_per_magnetic_atom": -1.9}, {"order": "parallel spins", "energy_meV_per_magnetic_atom": 0}]}, "structure": {"cell": {"a": 8.62, "b": 10.454, "c": 8.494, "beta": 109.56}, "sites": [["Ba", "8f", 0.2296, 0.0428, 0.4701], ["Cu", "4e", 0, 0.7418, 0.25], ["Si", "8f", 0.1146, 0.2699, 0.1409], ["O", "4e", 0, 0.3268, 0.25], ["O", "8f", 0.044, 0.3441, 0.9632], ["O", "8f", 0.102, 0.117, 0.1321], ["O", "8f", 0.203, 0.1761, 0.7539]], "relaxed_in": "r²SCAN+U (U = 3 eV on Cu)", "starting_structure": "a calculated one from the Materials Project"}, "ground_state": {"method": "r²SCAN+U", "program": "dft", "energy_above_hull_meV_per_atom": 24}, "notes_on_the_results": {"notes": ["By their coarse meshes of k-points, the list's energies can be several meV off.", "Another structure of this formula, a measured one (COD 9014399) in space group P-42_1m, lies 9 meV per atom below the crystal.", "Spins are opposed in all of the Cu–Cu pairs at 4.94 Å and in all at 6.60 Å. The spins form alternating (001) layers, 4.0 Å apart.", "This is the lowest state found from 11 collinear starts. The list's distances and energies, per Cu, are from rougher runs with fewer k-points, on the structure relaxed from parallel spins. With the full k-points, and relaxed only where that promised a gain, this state lies 3.8 meV per Cu below parallel spins. Relaxing this order promised next to no gain, so its structure is the one to which the parallel start relaxed. The list leaves out further states, from −1.9 up.", "The electrons with a U may settle in several states, and this is the lowest that a search found in this cell."]}}